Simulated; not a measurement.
{"formula": "RbCdAuS2", "space_group": "P2/c", "property": "effective masses", "method": {"name": "r²SCAN+rVV10 without spin–orbit coupling or phonons, as the bare bands' conductivity masses, averaged over each edge's carriers at 300 K", "program": "The DFT code and BoltzTraP2 26.3.1", "known_error": "In our tests against HSE06 with spin–orbit coupling, r²SCAN's mean masses were 8% off for the electrons of 12 semiconductors and 13% off for the holes of nine, which were mostly too light."}, "notes": ["A carrier's mass is the harmonic mean over directions.", "The distance to the next band is the least at one k-point, among the states within 0.1 eV of the edge.", "Spin–orbit coupling on its heavy atoms can change the masses markedly.", "Coordinates of k are in the reciprocal axes of the conventional cell.", "The remaining notes are on the crystal's structure and ground state.", "The gap in r²SCAN+rVV10 is typically 20 to 30% too narrow, by our tests."], "structure": {"cell": {"a": 7.234, "b": 5.608, "c": 6.897, "beta": 107.69}, "sites": [["Rb", "2e", 0, 0.2873, 0.25], ["Cd", "2f", 0.5, 0.989, 0.25], ["Au", "2b", 0.5, 0.5, 0], ["S", "4g", 0.2688, 0.201, 0.9315]], "relaxed_in": "r²SCAN+rVV10", "starting_structure": "a calculated one from the Alexandria database"}, "values": {"electron_mass_mₑ": 0.42, "electron_masses_by_direction_mₑ": {"at 14° from the normal to the bc plane": 0.37, "along b": 0.4, "at 14° from c": 0.52}, "electron_density_of_states_mass_mₑ": 0.65, "effective_density_of_conduction_states_at_300_K_per_cm3": 1.3e+19, "conduction_bottom_at": "near k = (0, 0.1, 0)", "distance_to_the_next_conduction_band_eV": 0.13, "hole_mass_mₑ": 0.96, "hole_masses_by_direction_mₑ": {"at 5° from the normal to the bc plane": 0.68, "along b": 0.84, "at 5° from c": 2.1}, "hole_density_of_states_mass_mₑ": 1.0, "effective_density_of_valence_states_at_300_K_per_cm3": 2.6e+19, "valence_top_at": "zone-boundary point k = (0.5, 0.5, 0)", "distance_to_the_next_valence_band_eV": 0.29}, "ground_state": {"method": "r²SCAN+rVV10", "program": "dft", "energy_above_hull_meV_per_atom": 3, "magnetic_order": "none"}, "run_times": {"this_property": ["r²SCAN+rVV10 single point with band energies, 6 runs (10 atoms, 36 k-points): from 9 s (bands at 63 k-points) to 18 s (bands at 320 k-points) on 16 vCPUs (Intel Xeon), summing to 76 s.", "r²SCAN+rVV10 single point with band energies (10 atoms, 36 k-points, bands at 1 k-point): 14 s on 4 vCPUs (Intel Xeon).", "BoltzTraP2, band interpolation and Boltzmann transport (10 atoms, 4 bands, 686 irreducible k-points): 31 s on 4 vCPUs (AMD EPYC).", "Together these used 23 vCPU-minutes."]}}